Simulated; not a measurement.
{"formula": "LaCu2SiP", "space_group": "I4mm", "property": "relaxed structure and formation energy", "method": {"name": "r²SCAN", "program": "dft", "known_error": "On compounds other than oxides and halides in our tests, it missed measured formation enthalpies by 0.06 eV per atom and volumes by 1.6% on average. Its competing phases and elements may have used any of our builds. Put on one zero, their energies agreed within 0.13 meV per atom in nine of ten, but about one magnetic run in fifty ended in another state."}, "notes": ["A learned potential took the relaxation's first steps, and DFT finished it. No distortion of lower symmetry was looked for, except any that an order of spins or orbitals brings, so the crystal may be unstable against one.", "The hull is built from a list of measured and predicted phases of these elements, in the same method. Most of those were relaxed by a learned potential and then loosely by DFT, which in a few left the potential's cell as it was.", "In our tests the cohesive energies of 22 transition metals missed by 0.4 eV per atom on average, and a compound carries its elements' errors in proportion.", "The states at the Fermi level are averaged over about 0.1 eV.", "Our list of phases has no other structure of this formula, so none was compared."], "values": {"formation_energy_eV_per_atom": -0.718, "energy_above_hull_meV_per_atom": 62, "cohesive_energy_eV_per_atom": 4.67, "band_gap_eV": 0.0, "states_at_fermi_level_per_eV_per_atom": 0.2, "unenhanced_sommerfeld_coefficient_mJ_per_K2_per_mol_of_atoms": 0.47, "density_g_per_cm3": 6.45, "volume_Å3_per_atom": 16.74, "magnetic_order": "none", "dimensions_of_bonding": 3, "is_polar": true, "nearest_neighbours_Å": {"Si–P": 2.34, "Cu–Si": 2.38, "La–P": 3.13}, "neighbours": {"La": "4 P at 3.13 Å, 8 Cu at 3.19 Å and 4 Si at 3.20 Å [1 more P at 3.76 Å]", "Cu": "2 Si at 2.38 Å, 2 P at 2.47 Å, 4 Cu at 2.94 Å and 4 La at 3.19 Å", "Si": "1 P at 2.34 Å, 4 Cu at 2.38 Å and 4 La at 3.20 Å", "P": "1 Si at 2.34 Å, 4 Cu at 2.47 Å and 4 La at 3.13 Å"}, "lowest_mixture_of_other_formulas": [{"formula": "LaCu9Si4", "space_group": "I4/mcm", "share_of_atoms": 0.6, "formation_energy_eV_per_atom": -0.306, "structure_is_by_analogy": true}, {"formula": "LaP", "space_group": "Fm-3m", "share_of_atoms": 0.314, "formation_energy_eV_per_atom": -1.823, "structure_is_from": "the Materials Project"}, {"formula": "CuSi2P3", "space_group": "Cc", "share_of_atoms": 0.086, "formation_energy_eV_per_atom": -0.275, "structure_is_from": "Alexandria"}], "energy_above_that_mixture_meV_per_atom": 62}, "structure": {"cell": {"a": 4.158, "c": 9.684}, "sites": [["La", "2a", 0, 0, 0], ["Cu", "4b", 0, 0.5, 0.2502], ["Si", "2a", 0, 0, 0.3696], ["P", "2a", 0, 0, 0.6116]], "relaxed_in": "r²SCAN", "before_relaxation": {"source": "a calculated one from the Open Quantum Materials Database", "space_group": "I4mm", "cell": {"a": 4.154, "c": 9.707}, "sites": [["La", "2a", 0, 0, 0], ["Cu", "4b", 0, 0.5, 0.2492], ["Si", "2a", 0, 0, 0.3706], ["P", "2a", 0, 0, 0.611]]}}, "notes_on_the_results": {"notes": ["Through its 4 P, La shares edges with 4 La, and corners with 4 La (La–P–La 140°). That count leaves out Cu and Si.", "The formation energy is relative to double hcp La, fcc Cu, diamond Si and black P (measured enthalpies usually start from red P or else from white P, which lies higher).", "No lower state came from starting with parallel spins.", "Its electrons could fill whole bands, but these overlap the next by at least 1.64 eV."]}, "run_times": {"relaxation_and_ground_state": ["The learned potential PET-MAD, first guess at the structure, which DFT may not use (5 atoms): 16 s on 4 vCPUs (AMD EPYC).", "r²SCAN single point, 5 runs (5 atoms): from 6 s (400 k-points, light settings) to 13 s (1,125 k-points) on 4 vCPUs (AMD EPYC), summing to 45 s.", "r²SCAN relaxation (5 atoms, 512 k-points, 6 steps): 19 s on 4 vCPUs (AMD EPYC).", "r²SCAN single point with band energies (5 atoms, 512 k-points, bands at 284 k-points): 20 s on 4 vCPUs (AMD EPYC).", "Together these used 6.7 vCPU-minutes."]}}